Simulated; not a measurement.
{"formula": "DyOs2", "space_group": "P6_3/mmc", "property": "surface energy and work function", "of": {"face": "(0 0 0 1)", "termination": "half a plane of Os, with Dy at 0.58 Å beneath it as cut"}, "method": {"name": "r²SCAN on a slab", "program": "our DFT code", "known_error": "In our r²SCAN tests, work functions were 0.2 eV too low on average and up to 0.7 (37 faces of 16 crystals), and five elements' mean surface energies within 21% of measurement; compounds' are untested."}, "notes": ["The surface stress is rough: in our test on one face of a metal, it went from 0.8 to 1.9 N/m with the mesh and the thickness.", "The cut leaves half of one plane on each side, and a face that ends in a whole plane can have very different values.", "The cut breaks 37.5 Dy–Os (3.09 to 3.17 Å), 12.5 Dy–Dy (3.25 Å) and 12.5 Os–Os (2.72 Å) bonds per nm², for the two new faces together.", "The slab is bare and stoichiometric. A learned potential (PET-OMat) chose its cut and starting positions, from which r²SCAN relaxed it. A reconstruction may have been missed, and no other thickness was tried.", "The values leave out spin–orbit coupling.", "The remaining notes are on the crystal's structure and ground state.", "Dy is calculated as trivalent, with its 4f electrons held in the core, so their moment and levels are left out. Its PAW file is pslibrary's, regenerated with an added f projector that was set by agreement with VASP.", "The ground state's values with spin–orbit coupling are our DFT code's without it, plus the changes that VASP finds in r²SCAN, since our DFT code can't add it with our PAW files that hold 4f electrons in the core."], "values": {"surface_energy_J_per_m2": 2.22, "work_function_eV": 2.68, "tensile_surface_stress_averaged_over_directions_N_per_m": 0.3, "outer_atoms_move_out_from_slab_middle_A": {"Os": -0.42}}, "structure": {"cell": {"a": 5.261, "c": 8.897}, "sites": [["Dy", "4f", "1/3", "2/3", 0.0656], ["Os", "2a", 0, 0, 0], ["Os", "6h", 0.8289, 0.6578, 0.25]], "relaxed_in": "r²SCAN", "starting_structure": "a calculated one from the Materials Project", "slab": {"atoms": 48, "thickness_A": 17.8, "surface_cell": {"a": 5.26, "b": 9.11, "gamma": 90.0}}}, "ground_state": {"method": "r²SCAN", "program": "our DFT code", "energy_above_hull_meV_per_atom": 0, "magnetic_order_without_4f_moments": "none"}, "notes_on_the_results": {"notes": ["Another cut of this face gives 2.27 J/m², as the mean of its two sides."]}, "run_times": {"this_property": ["The learned potential PET-OMat, first guess at the structure, which DFT may not use (12 atoms): 12 s on 4 vCPUs (AMD EPYC).", "The learned potential PET-OMat, screening and relaxations of candidate slabs, 4 runs (at most 112 atoms): from 56 s (1 face) to 3.2 min (12 faces) on 16 vCPUs (AMD EPYC), summing to 7.4 min.", "Our DFT code, r²SCAN relaxation in a fixed cell, 5 runs (cell with vacuum): from 36 s (24 atoms, 49 k-points, 6 steps) to 4.3 min (72 atoms, 16 k-points, 10 steps) on 16 vCPUs, summing to 12 min.", "Our DFT code, r²SCAN single point, 10 runs: from 18 s (12 atoms, 968 k-points) to 2.9 min (72 atoms, 36 k-points, cell with vacuum) on 16 vCPUs, summing to 15 min.", "Together these used 9.3 vCPU-hours.", "These runs were for 5 cuts of its faces together."]}}